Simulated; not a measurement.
{"fragment": "cyclo[CH(SiI)CHCHCHCH]", "formula": "SiC5H5I", "face": "Ti₅Si₃(0001)", "about": "Part of a network of reactions for the thermal atomic layer deposition of Ti5Si3 on itself. The slab was cut from the crystal at rev-vdW-DF2's lattice (a = 7.444, c = 5.105 Å), and is 7.7 Å thick, with its lowest 53% of atoms held and Si and Ti outermost. In rev-vdW-DF2 it had the lowest surface energy of 13 endings of 3 low-index faces that aren't polar, each in its smallest cell, at chemical potentials midway between those of the film's equilibria with its two neighbouring solids. It's a magnet in rev-vdW-DF2, with up to 0.3 μB on an atom, and the learned potentials that proposed its structures take no spin. In rev-vdW-DF2's tests of this slab with Cl, CO and an adatom, a finer k-mesh than the energies' moved an energy of adsorption by up to 0.005 eV (0.2%), and more held layers by 0.08 eV (3.8%), where the percentages are of those energies' mean size. The moments lie in the slab's held underside, and the calculated crystal has none. They vary by a few μB a cell with the method and the k-mesh, at little cost in energy. r²SCAN+rVV10 would make the clean slab a stronger magnet, and 10 meV an atom lower than without spin, but that state isn't used.", "method": "Plane-wave PAW DFT. rev-vdW-DF2 made the structures and vibrations, from starts that learned potentials proposed, and r²SCAN+rVV10, optB88-vdW and RPBE are single points on those structures. optB88-vdW is close kin to rev-vdW-DF2, so their agreement shows little, and RPBE has no dispersion, so it binds large fragments too weakly. A star marks what is adsorbed. Each fragment is alone in its cell on a clean face, where a film that grows is crowded and rough. Energies are electronic, with no zero-point energy unless they say so. The slab is Ti54Si36, with its lowest 48 atoms held, in a cell of 1.44 nm² by 25 Å, with a dipole correction. Its k-mesh is 2×2 shifted for structures and 3×3 shifted for energies, which are extrapolated from a Gaussian smearing of 0.2 eV. Each energy had a search for lower electronic states. rev-vdW-DF2's also tested for a magnet, and the other methods have spin only where it found one. Free molecules and solids were relaxed in rev-vdW-DF2 too, in cells and meshes of their own, and each method has one cutoff for them and the slab. Atoms count as bonded within 1.22 times the sum of their covalent radii plus 0.1 Å, and hollows of different stacking aren't told apart. Wavenumbers are with the slab held still, so by the reduced mass the stretch of a bond to one of its atoms is too low, by up to about half where that atom is much the lighter.", "search": "The learned potential PET-MAD relaxed 112 starts, which were made by docking it at random sites. It then tried 96 changes to the lowest. Another learned potential relaxed 144 more starts. DFT relaxed 4 of the proposed structures.", "known_errors": ["Against 9 binding energies of H, O and small molecules on Ru, Rh and Ir, derived from measurements, the mean absolute error was 0.33 eV (29% of the mean size) in rev-vdW-DF2, 0.49 (43%) in r²SCAN+rVV10, 0.33 (29%) in optB88-vdW and 0.29 (25%) in RPBE. In rev-vdW-DF2, all of them were too strong. RPBE's error is mostly that of NH₃ and two alkanes, which it binds too weakly or not at all. In rev-vdW-DF2, 7 differences between them of over 0.2 eV (0.61 on average) were 25% off, and 100% had the right sign. So rev-vdW-DF2 missed our pass mark (0.2 eV and 25%, with differences under 50% off and 85% right in sign). Trends between faces are barely tested. No measured case had a halogen, a precursor or a large ligand, or was on Mo or a compound.", "A random 75 early fragments were searched again, about three times as hard and from another seed. In rev-vdW-DF2 that found a state over 0.1 eV lower (3% of a mean formation energy) in 6 of them, by at most 0.8 eV. The larger ones among them had had about 50 to 65 starts on PET-MAD, where later ones have 112."], "first_starts_that_became_something_else_on_PET-MAD": {"cyclo[CH(Si)CHCHCHCH]* + I*": 25, "[I][Si]1[CH]2[CH][CH][CH][CH]21*": 18, "(Cp)* + I* + Si*": 10, "[CH]1[CH][CH]2[Si][CH]2[CH]1* + I*": 5, "others": 16}, "formation_energy_eV": {"reaction": "HI(g) + SiH4(g) + 5 CH4(g) → cyclo[CH(SiI)CHCHCHCH]* + 10 H2(g)", "rev-vdW-DF2": 2.6, "r²SCAN+rVV10": 3.31, "optB88-vdW": 2.84, "RPBE": 5.25, "range": "2.65 eV, 76% of their mean size (0.71 eV without RPBE)", "signs": "agree"}, "in_rev-vdW-DF2": {"bonded": "I to 1 Ti; Si to 2 Si and 3 Ti; C to 1 Ti (×2); C to 3 Ti; C to 1 Si and 1 Ti", "bonds_to_the_slab_Å": {"I1–Ti(s)": [2.87], "Si2–Ti(s)": [2.41, 3.03, 3.14], "Si2–Si(s)": [2.52, 2.62], "C5–Ti(s)": [2.15], "C7–Ti(s)": [2.34, 2.4, 2.52], "C9–Ti(s)": [2.05], "C11–Si(s)": [2.13], "C11–Ti(s)": [2.58]}, "own_bonds_Å": {"I1–Si2": 2.81, "Si2–C3": 1.95, "C3–C5": 1.51, "C5–C7": 1.51, "C7–C9": 1.52, "C3–C11": 1.55, "C9–C11": 1.49}, "bader_charge_e": -1.8, "bader_charges_e": {"I1": -0.47, "Si2": 0.6, "C3": -0.56, "C5": -0.3, "C7": -0.47, "C9": -0.28, "C11": -0.42}, "work_function_eV": {"clean": 4.54, "with_it": 4.34}, "d_band_centre_of_the_bonded_atoms_when_clean_eV": 1.0, "moment_of_the_cell_μB": {"clean": 2.07, "with_it": 0.96}, "largest_move_of_a_slab_atom_Å": 0.26, "wavenumbers_cm-1": "31 44 98 134 162 174 237 270 291 329 351 457 560 598 676 700 710 736 847 849 893 948 958 973 1001 1020 1102 1134 1165 1208 1244 2748 2908 3026 3045 3048", "structure_Å": "I1 0.00 0.00 2.84; Si2 1.99 -1.15 1.21; C3 3.47 -1.62 2.38; H4 3.26 -1.64 3.46; C5 4.45 -0.58 1.89; H6 4.46 0.40 2.38; C7 5.77 -1.25 1.55; H8 6.68 -0.74 1.97; C9 5.62 -2.70 1.99; H10 6.19 -3.09 2.83; C11 4.15 -2.92 1.88; H12 3.76 -3.86 2.30; Ti(s) -0.45 0.45 0.04; Ti(s) 1.68 -1.36 -1.17; Ti(s) 4.54 -0.39 -0.24; Si(s) 2.09 1.00 -0.11; Si(s) 3.41 -2.90 -0.12; Ti(s) 5.90 -3.07 -0.01; Ti(s) 7.47 -0.44 -0.12"}, "doubts": ["Some of these results are doubtful; see the notes after them."], "notes_on_the_results": {"doubts": ["It has no spin in r²SCAN+rVV10, which would make the slab a stronger magnet. Its energy includes rev-vdW-DF2's change with spin less the clean slab's, of -0.04 eV.", "It had the program's warning on its electronic state: changed order, unconfirmed state.", "In DFT 3 of its 4 starts didn't stay whole, and the lowest of those became (Cp)* + I* + Si*, so this minimum may be a high and short-lived one, whose energy is no guide to how strongly the face binds it."]}, "run_times": ["a search for a fragment's poses with the learned potential PET-MAD (102 atoms): 1,190 s on 16 vCPUs (AMD EPYC).", "relaxations with a learned potential, and not DFT (102 atoms): 25 s on one shared H100.", "rev-vdW-DF2 relaxation of a slab, 5 runs (90 to 102 atoms): 360 to 1,565 s each on 16 vCPUs (AMD EPYC, Intel Xeon).", "rev-vdW-DF2 single point on a slab, with a search for lower electronic states, 4 runs (90 to 102 atoms): 38 to 9,352 s each on 16 vCPUs (AMD EPYC, Intel Xeon).", "r²SCAN+rVV10 single point on a slab, with a search for lower electronic states, 2 runs (90 to 102 atoms): 334 s each on 16 vCPUs (Intel Xeon).", "optB88-vdW single point on a slab, with a search for lower electronic states (90 atoms): 889 s on 16 vCPUs (AMD EPYC).", "RPBE single point on a slab, with a search for lower electronic states (90 atoms): 1,175 s on 16 vCPUs (AMD EPYC).", "rev-vdW-DF2 single point on a slab, with a search for lower electronic states (102 atoms): 972 s on 32 vCPUs (Intel Xeon).", "rev-vdW-DF2 force constants of an adsorbate by finite differences in the DFT code, 2 runs (102 atoms): 1,243 to 1,269 s each on 16 vCPUs (AMD EPYC).", "optB88-vdW single point on a slab, with a search for lower electronic states (102 atoms): 942 s on 32 vCPUs (Intel Xeon).", "RPBE single point on a slab, with a search for lower electronic states (102 atoms): 727 s on 32 vCPUs (AMD EPYC)."]}